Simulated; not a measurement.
{"material": "amorphous Si₄₃N₂₉H₂₈ at 2.331 g/cm³", "family": "covalent amorphous films", "design": {"base": "Si", "second": "N", "second_percent": 29, "third": "H", "third_percent": 28, "fourth": null, "fourth_percent": 0, "packing": 93}, "nominal_atomic_percent": {"H": 28.0, "N": 29.0, "Si": 43.0}, "method": "One cell of this glass, which learned potentials quenched from the melt and DFT then relaxed. One cell's values scatter about the glass's. Springs hindered gas molecules from forming while it was hot, and where there is Si they also hinder any O from bonding to C or H. The density is an input. So fast a quench leaves far more dangling bonds than a real film has, and the composition may really crystallise or unmix. VASP then calculated the cells in r²SCAN+rVV10 at one k-point, without spin. A cell counts as relaxed if no force is over 0.15 eV/Å. A learned potential proposes how the ions follow a strain or a field, and directions in which it slides are pinned. That can leave one cell's modulus a fifth too high. The moduli are Voigt's averages, an upper bound. Neighbours are counted within 0.4 Å of the sum of their covalent radii but not across four-membered rings, and their means are over the atoms other than hydrogen. The mean bond length averages each kind of bond's median, and leaves out bonds to hydrogen. The formation energy is from the elements' crystals and molecules, whose runs had their own cutoff and k-meshes, with no correction. The electrons' responses are plain r²SCAN's. The spectrum is of independent electrons on a finer mesh, with the empty bands raised by HSE06's shift. The index is at 633 nm, from ε∞ in a finite field, with that spectrum's dispersion. A defect's absorption can pull a cell's index below √ε∞.", "check_against_measurements": {"summary": "Against measurements on deposited films, at their measured densities, this method's mean error, and its root-mean-square error in a change, were: Young's modulus 15% high and 31% (9 cases, and 4 with no value); index 31% high and 76% (10 cases, and 7 with no value); dielectric constant κ 4% low and 23% (13 cases, and 1 with no value). Over amorphous materials of all sorts, they were 1% high and 2% for 50 bond lengths, and 1% high and 13% for 53 coordination numbers. The index did no better than predicting no change. No formation energy or thermal conductivity was compared.", "properties": {"Young's modulus": {"bar": "missed, with an error in a change of 31%, against a bar of 22% and 143% for predicting no change", "least_change_taken_as_resolved": "37%"}, "dielectric constant κ": {"bar": "missed, with an error in a change of 23%, against a bar of 15% and 40% for predicting no change", "least_change_taken_as_resolved": "27%"}, "mean bond length": {"bar": "missed, with an error in a change of 2.7% among films, against a bar of 2% and 22% for predicting no change", "least_change_taken_as_resolved": "4%"}, "mean coordination number": {"bar": "missed, with an error in a change of 13% (15% among films), against a bar of 10% and 69% for predicting no change", "least_change_taken_as_resolved": "17%"}}, "failed": {"refractive index": "an error in a change of 76%, against a bar of 3.5% and 18% for predicting no change"}}, "atoms_in_the_cell": {"H": 35, "N": 35, "Si": 53}, "density_g_per_cm3": 2.331, "youngs_modulus_gpa": 102.848, "mean_coordination": 3.602, "mean_bond_length_angstrom": 1.912, "formation_energy_ev_per_atom": -0.451, "pressure_gpa": 2.618, "bulk_modulus_gpa": 74.356, "shear_modulus_gpa": 40.508, "hse06_gap_between_levels_at_gamma_ev": 1.619, "failures": ["It gave no response to a field. Its ε∞ was very uneven or far too large, as a level in the gap can make it, and is left out."], "structure_from_the_learned_potential": {"cubic_cell_side_angstrom": 11.279, "positions_angstrom": {"H": [[9.65, 2.971, 7.041], [10.045, 10.006, 10.686], [3.856, 11.209, 4.01], [6.312, 10.686, 2.934], [3.955, 0.321, 1.097], [10.912, 5.749, 4.2], [0.956, 7.259, 7.347], [9.479, 0.079, 8.225], [1.298, 7.135, 2.875], [4.333, 9.277, 5.713], [7.9, 1.507, 9.337], [10.827, 1.142, 7.667], [1.647, 5.951, 5.967], [7.338, 10.418, 10.763], [6.4, 9.883, 5.388], [0.185, 9.354, 1.802], [3.11, 11.053, 8.185], [9.11, 9.513, 2.025], [10.984, 3.475, 0.508], [7.741, 8.674, 3.671], [6.287, 3.367, 9.554], [8.074, 8.416, 1.102], [1.088, 9.233, 7.359], [7.88, 0.669, 0.643], [1.803, 0.309, 3.503], [0.175, 6.71, 0.726], [9.908, 7.342, 2.737], [8.245, 4.788, 6.466], [3.559, 7.654, 8.72], [9.711, 5.097, 1.513], [6.88, 3.075, 7.324], [11.114, 10.35, 8.588], [1.79, 4.348, 2.667], [4.147, 4.778, 11.244], [4.841, 2.041, 7.199]], "N": [[7.292, 7.13, 6.251], [5.303, 2.817, 0.367], [7.166, 7.992, 1.271], [7.254, 0.186, 7.2], [3.362, 5.674, 4.163], [9.852, 7.915, 5.299], [9.614, 5.07, 10.083], [3.657, 6.666, 1.749], [7.366, 0.769, 4.297], [9.436, 10.705, 5.604], [3.193, 1.248, 10.302], [2.01, 8.544, 0.814], [3.374, 10.844, 1.446], [1.293, 10.739, 10.693], [7.288, 5.249, 0.425], [2.351, 6.332, 10.605], [5.386, 0.981, 9.312], [7.321, 10.328, 9.755], [6.962, 3.337, 4.878], [5.785, 7.095, 3.577], [7.265, 5.549, 8.521], [8.062, 7.511, 10.103], [8.922, 2.989, 11.239], [7.476, 2.84, 2.13], [5.693, 9.891, 2.789], [3.13, 8.876, 3.417], [5.047, 2.013, 3.152], [8.335, 5.746, 4.124], [3.962, 9.716, 10.189], [8.626, 9.02, 7.708], [5.177, 7.062, 10.724], [9.795, 6.651, 7.895], [5.239, 4.542, 2.246], [6.005, 8.258, 8.44], [0.37, 8.098, 9.774]], "Si": [[4.597, 2.37, 10.113], [0.933, 2.948, 5.292], [0.161, 6.852, 8.503], [6.729, 2.228, 3.586], [6.28, 6.711, 7.627], [2.456, 4.216, 4.127], [7.302, 3.821, 8.522], [8.774, 10.636, 7.183], [2.669, 9.96, 0.166], [8.387, 4.289, 5.086], [10.233, 0.969, 2.603], [6.445, 0.048, 5.663], [1.448, 1.179, 10.37], [3.432, 3.925, 8.625], [0.01, 2.054, 8.732], [3.852, 6.184, 0.128], [6.852, 6.924, 11.261], [1.635, 5.104, 9.604], [1.045, 3.37, 11.2], [1.835, 2.648, 7.445], [8.731, 6.197, 9.167], [6.952, 0.482, 8.87], [4.656, 8.215, 9.522], [8.562, 1.869, 1.185], [9.368, 3.34, 9.567], [4.156, 2.727, 4.512], [1.067, 1.579, 3.344], [9.777, 6.685, 4.044], [7.542, 8.807, 9.049], [0.015, 9.801, 9.917], [2.403, 0.479, 6.855], [4.021, 11.263, 9.482], [4.612, 5.97, 2.971], [4.421, 3.002, 1.868], [6.567, 8.427, 2.812], [6.804, 6.344, 4.772], [10.395, 9.963, 2.594], [8.917, 7.644, 6.717], [5.614, 4.372, 5.296], [1.294, 9.857, 6.037], [4.443, 1.138, 6.088], [9.09, 0.829, 4.632], [4.034, 10.245, 2.92], [4.511, 5.346, 7.148], [6.459, 3.965, 1.182], [1.147, 7.411, 11.138], [3.027, 6.434, 5.707], [2.149, 2.981, 1.834], [10.479, 9.501, 4.906], [9.954, 2.763, 5.598], [8.939, 4.694, 0.335], [3.087, 8.694, 5.16], [2.482, 7.789, 2.288]]}}, "structure_relaxed_by_dft": {"cubic_cell_side_angstrom": 11.279, "positions_angstrom": {"H": [[9.536, 2.708, 7.003], [10.17, 9.923, 11.002], [3.785, 0.01, 4.022], [6.28, 10.699, 3.055], [4.14, 0.251, 1.078], [10.935, 5.619, 4.229], [0.972, 7.347, 7.316], [9.579, 0.072, 7.981], [1.298, 7.152, 2.855], [4.255, 9.276, 5.804], [8.086, 1.539, 9.242], [10.795, 1.176, 7.673], [1.63, 5.882, 5.983], [7.458, 10.428, 10.749], [6.232, 9.916, 5.42], [0.32, 9.393, 1.827], [3.861, 10.88, 7.956], [9.213, 9.226, 2.01], [11.006, 3.346, 0.439], [7.759, 8.721, 3.659], [6.378, 3.416, 9.597], [8.031, 8.502, 1.096], [1.0, 9.442, 7.505], [7.658, 0.711, 0.586], [1.639, 0.277, 3.292], [0.157, 6.796, 0.76], [9.966, 7.243, 2.742], [8.367, 4.702, 6.519], [3.589, 7.649, 8.708], [9.744, 5.039, 1.601], [6.902, 3.081, 7.352], [10.885, 10.427, 8.765], [1.585, 4.354, 2.688], [4.119, 4.793, 0.017], [4.648, 1.978, 7.341]], "N": [[7.319, 7.07, 6.266], [5.298, 2.858, 0.387], [7.13, 8.058, 1.265], [7.229, 0.169, 7.193], [3.315, 5.678, 4.136], [9.876, 7.835, 5.28], [9.634, 5.073, 10.149], [3.719, 6.774, 1.777], [7.244, 0.775, 4.32], [9.294, 10.58, 5.458], [3.268, 1.214, 10.146], [2.031, 8.608, 0.827], [3.454, 10.865, 1.431], [1.372, 10.769, 10.647], [7.306, 5.286, 0.485], [2.366, 6.399, 10.654], [5.554, 1.003, 9.434], [7.477, 10.352, 9.737], [6.93, 3.365, 4.911], [5.82, 7.094, 3.596], [7.317, 5.559, 8.543], [8.096, 7.522, 10.124], [8.864, 3.0, 11.261], [7.439, 2.855, 2.161], [5.657, 9.907, 2.873], [3.065, 8.939, 3.479], [4.99, 2.058, 3.181], [8.355, 5.672, 4.168], [4.044, 9.72, 10.215], [8.633, 8.993, 7.665], [5.204, 7.049, 10.72], [9.841, 6.657, 7.931], [5.187, 4.562, 2.249], [6.05, 8.257, 8.463], [0.398, 8.142, 9.78]], "Si": [[4.663, 2.352, 10.116], [0.95, 2.709, 5.244], [0.212, 6.919, 8.499], [6.669, 2.257, 3.615], [6.304, 6.699, 7.655], [2.349, 4.222, 4.035], [7.355, 3.834, 8.536], [8.734, 10.592, 7.077], [2.749, 9.992, 0.139], [8.426, 4.205, 5.122], [10.096, 0.851, 2.475], [6.315, 0.079, 5.708], [1.542, 1.194, 10.295], [3.481, 3.947, 8.673], [0.002, 2.034, 8.772], [3.87, 6.218, 0.169], [6.867, 6.947, 11.278], [1.691, 5.178, 9.609], [1.065, 3.434, 11.1], [1.745, 2.88, 7.514], [8.776, 6.203, 9.211], [7.071, 0.522, 8.883], [4.679, 8.22, 9.529], [8.433, 1.847, 1.154], [9.394, 3.35, 9.613], [4.119, 2.769, 4.537], [0.934, 1.57, 3.109], [9.816, 6.582, 4.053], [7.595, 8.813, 9.048], [0.012, 9.835, 10.029], [1.972, 0.845, 6.32], [4.175, 11.224, 9.362], [4.606, 5.992, 3.004], [4.381, 3.011, 1.869], [6.555, 8.462, 2.829], [6.824, 6.319, 4.775], [10.422, 9.858, 2.561], [8.949, 7.597, 6.712], [5.57, 4.399, 5.313], [1.202, 9.912, 6.113], [4.262, 1.176, 6.149], [8.985, 0.744, 4.542], [4.001, 10.297, 2.959], [4.505, 5.368, 7.162], [6.437, 3.998, 1.204], [1.153, 7.47, 11.172], [2.99, 6.416, 5.687], [2.129, 2.911, 1.714], [10.476, 9.438, 4.891], [9.951, 2.584, 5.576], [8.955, 4.698, 0.405], [3.002, 8.726, 5.226], [2.488, 7.842, 2.31]]}}, "run_times": ["melt and quenches on learned NEPs in LAMMPS, and an anneal on PET-MAD-S 1.6, 6 runs (123 to 126 atoms): 5,302 to 8,058 s each on 4 vCPUs (AMD EPYC).", "r²SCAN+rVV10 relaxation in VASP, 6 runs (123 to 126 atoms): 403 to 926 s each on 16 vCPUs (AMD EPYC, Intel Xeon).", "r²SCAN response to a field in VASP, 4 runs (123 to 126 atoms): 1,098 to 1,731 s each on 16 vCPUs (AMD EPYC, Intel Xeon).", "r²SCAN+rVV10 force constants in VASP, 4 runs (123 to 126 atoms): 440 to 873 s each on 16 vCPUs (AMD EPYC, Intel Xeon).", "r²SCAN+rVV10 elastic constants in VASP, 6 runs (123 to 126 atoms): 787 to 1,854 s each on 16 vCPUs (AMD EPYC, Intel Xeon).", "HSE06 levels in VASP, 4 runs (123 to 126 atoms): 101 to 115 s each on 16 vCPUs (AMD EPYC, Intel Xeon).", "r²SCAN optical spectrum in VASP, 4 runs (123 to 126 atoms): 315 to 665 s each on 16 vCPUs (AMD EPYC, Intel Xeon)."]}